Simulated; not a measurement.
{"material": "amorphous Ta₀.₉Y₀.₁O₂.₄ on monolayer WS₂", "family": "amorphous insulators on monolayer channels", "design": {"channel": "WS2", "host": "Ta", "guest": "Y", "share": 0.1, "nitrogen": 0}, "what": "one periodic stack of amorphous Ta₀.₉Y₀.₁O₂.₄ and monolayer WS₂, with two interfaces", "formula": "Ta29W12Y3H8O81S24", "method": "A stack is periodic, with one perfect trigonal prismatic sheet of 12 formula units between the two faces of a film of the insulator. The film was melted and quenched alone by the learned potential PET-MAD, with every mass set to 25 u, and four hydrogens on each face, which extra anions balance (two H₂O in an oxide). Restraints kept it within 21 Å, the anions apart, and each hydrogen on an anion near its face. That potential, with D3's dispersion, laid the sheet on the film and set the stack's height. Then r²SCAN+rVV10 relaxed its atoms for up to about eight steps at Γ, and r²SCAN at one other k-point lined up the sheet and the film's middle by the potentials at their atoms. The insulator's edges are medians over 6 cells of the glass alone, which PET-MAD quenched and r²SCAN relaxed. They are from PBE0 with 1/ε∞ of exact exchange, in one snapshot of PET-MAD's zero-point and 300 K vibrations. The sheet is cut from the 2H crystal, as r²SCAN+rVV10 relaxes that. Its edges are the free sheet's in HSE06, each moved as spin–orbit coupling moves r²SCAN's. The code is our DFT code, but for the crystal, the spin–orbit shifts and the glass's ε∞, which are VASP's.", "check_against_measurements": {"summary": "This method failed its check, against 20 barriers for holes by photoemission on MoS₂ and WS₂ of one or more layers. A change of insulator was 1.31 eV off (root mean square), where 0.5 was allowed and predicting no change gives 1.28. The values were 1.0 eV off, and the worst, one each of TiO₂ and ZnO, 2.5 eV. Three changes of channel on silica were 0.95 eV off, against 0.57. Six conduction edges by internal photoemission were from 0.4 eV too low to 1.4 eV too high. These figures are from before hydrogen was tethered to the anions in the melt. The channel's gap, which the barrier for electrons subtracts, is unchecked, as are the density, the permittivity and the bonds.", "properties": {}}, "caveats": ["The barriers rest on the dipoles of the film's faces, which the potential and the assumed amount of hydrogen set, and the standard errors leave that out. The potential feels no long-range field, and nothing keeps a film unpolarised. So a stack's barriers are for the film's middle, between faces whose own can differ by 2 eV. An insulator that is grown on a sheet may meet it quite differently, and its screening of the sheet's gap isn't included.", "A stack has a gap if r²SCAN gives it over 0.3 eV at its one k-point. The others are averaged in, and the mean is unsound if they are the majority.", "By our own rule, a cell is partly crystallised if its cations' strongest Bragg peak is over half a perfect crystal's. Glassy ones have 0.15 to 0.4 of it, and some lie between.", "The hybrid's gaps of these glasses can miss those of real films by about 2 eV either way. Silica's is 9.9 eV against a measured 8.9 (Afanas'ev and Stesmans, 2000).", "The quick quench leaves defects in some films, such as molecules of water, or silicon with under four anions."], "this_stack": {"electron_barrier_ev": 0.371, "hole_barrier_ev": 3.107, "r2scan_gap_at_one_k_point_ev": 1.849}, "mean_of_all_stacks": {"electron_barrier_ev": 0.688, "hole_barrier_ev": 2.789, "percent_with_a_gap": 100.0}, "partly_crystallised": false, "strongest_bragg_peak_of_the_cations": 0.451, "closest_pair_across_without_hydrogen": {"atoms": "S–O", "angstrom": 3.12}, "hydrogens_on_no_anion": 0, "oxygens_with_two_or_more_hydrogens": 0, "quench_ps": 13.8, "structure_from_learned_potential": {"lattice_angstrom": [[10.97, 0.0, 0.0], [-5.485, 9.5, 0.0], [0.0, 0.0, 26.833]], "sites_fractional": [["W", 0.1623, 0.6613, 0.0577], ["S", 0.8305, 0.3288, 0.9988], ["S", 0.8276, 0.3258, 0.1153], ["W", 0.3286, 0.9949, 0.0567], ["S", 0.9945, 0.6593, 0.0004], ["S", 0.9956, 0.662, 0.1159], ["W", 0.1622, 0.1615, 0.0575], ["S", 0.83, 0.8287, 0.9988], ["S", 0.8293, 0.8294, 0.1155], ["W", 0.3296, 0.4959, 0.0575], ["S", 0.9971, 0.1617, 0.9995], ["S", 0.995, 0.1607, 0.1156], ["W", 0.4958, 0.8285, 0.0566], ["S", 0.1622, 0.4948, 0.9995], ["S", 0.1622, 0.4948, 0.1159], ["W", 0.4963, 0.3288, 0.0567], ["S", 0.1616, 0.9954, 0.9993], ["S", 0.1618, 0.9942, 0.1151], ["W", 0.6627, 0.662, 0.0572], ["S", 0.3285, 0.3281, 0.9991], ["S", 0.3299, 0.3289, 0.1151], ["W", 0.8289, 0.9947, 0.0571], ["S", 0.496, 0.6614, 0.9988], ["S", 0.4966, 0.6635, 0.1154], ["W", 0.6628, 0.1611, 0.0561], ["S", 0.3273, 0.8276, 0.9987], ["S", 0.33, 0.83, 0.1151], ["W", 0.8281, 0.4936, 0.0579], ["S", 0.4951, 0.1615, 0.9981], ["S", 0.4972, 0.1617, 0.1137], ["W", 0.9949, 0.8276, 0.0572], ["S", 0.6633, 0.4953, 0.999], ["S", 0.6613, 0.4945, 0.1156], ["W", 0.9958, 0.3276, 0.0575], ["S", 0.6633, 0.9947, 0.998], ["S", 0.662, 0.9956, 0.1146], ["O", 0.4728, 0.1225, 0.4391], ["O", 0.5917, 0.0814, 0.3251], ["O", 0.6181, 0.8364, 0.7205], ["O", 0.6747, 0.4919, 0.6304], ["O", 0.8001, 0.9994, 0.214], ["O", 0.7718, 0.7781, 0.3693], ["Ta", 0.6227, 0.1344, 0.4843], ["O", 0.276, 0.9544, 0.8349], ["O", 0.3348, 0.9556, 0.2845], ["O", 0.1601, 0.9995, 0.4604], ["O", 0.7802, 0.5399, 0.3023], ["O", 0.7247, 0.0737, 0.6736], ["Y", 0.508, 0.0234, 0.695], ["O", 0.3456, 0.5343, 0.7793], ["O", 0.6207, 0.0579, 0.864], ["O", 0.207, 0.0509, 0.6444], ["O", 0.5265, 0.5711, 0.3363], ["O", 0.3229, 0.899, 0.3839], ["O", 0.1779, 0.1771, 0.5343], ["O", 0.3505, 0.602, 0.4322], ["Ta", 0.5345, 0.6667, 0.762], ["O", 0.7066, 0.1205, 0.5473], ["O", 0.6065, 0.3229, 0.4997], ["O", 0.2771, 0.3492, 0.6202], ["Ta", 0.0576, 0.0991, 0.4776], ["O", 0.0924, 0.0526, 0.7874], ["Ta", 0.3705, 0.8461, 0.5634], ["O", 0.8354, 0.5156, 0.5533], ["O", 0.8969, 0.8345, 0.2888], ["Ta", 0.52, 0.3243, 0.4329], ["Ta", 0.3797, 0.5933, 0.3629], ["O", 0.536, 0.8682, 0.2677], ["Ta", 0.6254, 0.9829, 0.8067], ["O", 0.8997, 0.0037, 0.4139], ["Ta", 0.7252, 0.0532, 0.2601], ["Ta", 0.6947, 0.8726, 0.418], ["O", 0.6288, 0.7303, 0.4624], ["Ta", 0.1494, 0.3143, 0.5702], ["Ta", 0.4336, 0.8956, 0.3297], ["Ta", 0.6268, 0.4365, 0.5622], ["Ta", 0.7183, 0.6637, 0.3069], ["O", 0.4418, 0.7402, 0.5336], ["O", 0.9599, 0.4039, 0.7757], ["O", 0.4911, 0.2062, 0.6798], ["Ta", 0.0227, 0.5599, 0.547], ["O", 0.4647, 0.2745, 0.5838], ["Ta", 0.3563, 0.2277, 0.6456], ["O", 0.4606, 0.4459, 0.4547], ["O", 0.361, 0.2223, 0.3869], ["Ta", 0.4412, 0.5866, 0.4938], ["O", 0.053, 0.5426, 0.4821], ["O", 0.2279, 0.9352, 0.7284], ["O", 0.1418, 0.4356, 0.2518], ["O", 0.9526, 0.3638, 0.3601], ["O", 0.127, 0.2424, 0.4328], ["O", 0.7529, 0.4565, 0.7279], ["Ta", 0.7761, 0.9391, 0.6749], ["O", 0.979, 0.167, 0.6043], ["O", 0.5627, 0.5535, 0.5418], ["Ta", 0.772, 0.3455, 0.7748], ["O", 0.0416, 0.7734, 0.8001], ["O", 0.6048, 0.1167, 0.222], ["O", 0.2174, 0.4223, 0.349], ["O", 0.5799, 0.791, 0.8184], ["O", 0.1672, 0.7449, 0.5637], ["O", 0.106, 0.3184, 0.8233], ["O", 0.1129, 0.9724, 0.3599], ["O", 0.9796, 0.2222, 0.5109], ["O", 0.1838, 0.6421, 0.7434], ["O", 0.7844, 0.2602, 0.4521], ["O", 0.5375, 0.2816, 0.2901], ["O", 0.8264, 0.0611, 0.7979], ["O", 0.7462, 0.9041, 0.6051], ["Ta", 0.1647, 0.5088, 0.7944], ["O", 0.4382, 0.0046, 0.5263], ["O", 0.8621, 0.2549, 0.2742], ["O", 0.0625, 0.4402, 0.582], ["O", 0.6426, 0.6844, 0.2446], ["O", 0.2, 0.65, 0.8378], ["Ta", 0.8358, 0.0589, 0.5592], ["O", 0.6707, 0.4089, 0.3931], ["Ta", 0.9913, 0.1266, 0.8407], ["O", 0.6588, 0.1556, 0.7611], ["O", 0.4288, 0.8936, 0.6271], ["O", 0.8915, 0.1461, 0.8944], ["Ta", 0.094, 0.917, 0.8533], ["O", 0.3183, 0.6896, 0.3219], ["O", 0.8947, 0.8911, 0.8498], ["Ta", 0.1389, 0.0513, 0.7205], ["O", 0.1152, 0.0882, 0.8819], ["O", 0.6366, 0.9837, 0.4544], ["Ta", 0.0474, 0.3229, 0.308], ["O", 0.0527, 0.1561, 0.3103], ["Y", 0.0108, 0.3562, 0.4398], ["O", 0.966, 0.0302, 0.6962], ["O", 0.8012, 0.7584, 0.6807], ["O", 0.3423, 0.1553, 0.2068], ["O", 0.0752, 0.7998, 0.9079], ["O", 0.4381, 0.9041, 0.7701], ["Ta", 0.2658, 0.0301, 0.4027], ["O", 0.8793, 0.9593, 0.512], ["Ta", 0.9381, 0.9671, 0.3392], ["O", 0.539, 0.8166, 0.3726], ["O", 0.2662, 0.4586, 0.5221], ["O", 0.7116, 0.3581, 0.8391], ["Ta", 0.2267, 0.8124, 0.7811], ["O", 0.2735, 0.2367, 0.7128], ["Ta", 0.6861, 0.5732, 0.6943], ["Ta", 0.4573, 0.1279, 0.2517], ["O", 0.5112, 0.5599, 0.6959], ["O", 0.7867, 0.0011, 0.3212], ["Y", 0.7389, 0.3316, 0.3295], ["O", 0.6696, 0.6185, 0.7706], ["H", 0.3399, 0.2337, 0.1914], ["H", 0.528, 0.7807, 0.2562], ["H", 0.1007, 0.4365, 0.2202], ["H", 0.706, 0.7571, 0.2217], ["H", 0.823, 0.8258, 0.8274], ["H", 0.1127, 0.7373, 0.9041], ["H", 0.6674, 0.2722, 0.8592], ["H", 0.7916, 0.1185, 0.8924]]}, "structure_after_r2scan": {"lattice_angstrom": [[10.97, 0.0, 0.0], [-5.485, 9.5, 0.0], [0.0, 0.0, 26.833]], "sites_fractional": [["W", 0.1857, 0.6484, 0.0639], ["S", 0.8537, 0.3158, 0.0046], ["S", 0.8516, 0.3137, 0.1218], ["W", 0.3522, 0.9815, 0.063], ["S", 0.0191, 0.6475, 0.0056], ["S", 0.0186, 0.6479, 0.1223], ["W", 0.1853, 0.1481, 0.0638], ["S", 0.8523, 0.8146, 0.0052], ["S", 0.8519, 0.8146, 0.1222], ["W", 0.3526, 0.4823, 0.0636], ["S", 0.0195, 0.1481, 0.005], ["S", 0.0184, 0.1479, 0.1223], ["W", 0.519, 0.8152, 0.0631], ["S", 0.1858, 0.4819, 0.0052], ["S", 0.1851, 0.4812, 0.1223], ["W", 0.5192, 0.315, 0.0631], ["S", 0.1852, 0.982, 0.0052], ["S", 0.1859, 0.9813, 0.122], ["W", 0.6855, 0.6482, 0.0636], ["S", 0.3516, 0.315, 0.0051], ["S", 0.3528, 0.3158, 0.1216], ["W", 0.8525, 0.9815, 0.0635], ["S", 0.5189, 0.648, 0.005], ["S", 0.5192, 0.6494, 0.122], ["W", 0.6862, 0.148, 0.0625], ["S", 0.3513, 0.8142, 0.0047], ["S", 0.3532, 0.8161, 0.122], ["W", 0.8521, 0.4811, 0.0636], ["S", 0.5186, 0.1483, 0.0042], ["S", 0.5205, 0.148, 0.1206], ["W", 0.0188, 0.8148, 0.0637], ["S", 0.6861, 0.4819, 0.0049], ["S", 0.6852, 0.4811, 0.122], ["W", 0.019, 0.3144, 0.0635], ["S", 0.6865, 0.9808, 0.0044], ["S", 0.6855, 0.982, 0.1213], ["O", 0.4822, 0.1312, 0.4284], ["O", 0.5709, 0.0477, 0.3279], ["O", 0.6091, 0.8654, 0.7161], ["O", 0.6091, 0.4826, 0.627], ["O", 0.8152, 0.9908, 0.23], ["O", 0.7725, 0.7568, 0.3722], ["Ta", 0.6344, 0.1486, 0.4715], ["O", 0.2598, 0.9639, 0.837], ["O", 0.3281, 0.9427, 0.2852], ["O", 0.165, 0.0031, 0.4603], ["O", 0.8141, 0.5335, 0.3094], ["O", 0.7232, 0.099, 0.6677], ["Y", 0.5009, 0.0293, 0.6902], ["O", 0.3334, 0.5581, 0.779], ["O", 0.6121, 0.0794, 0.8613], ["O", 0.1933, 0.0635, 0.6408], ["O", 0.5276, 0.5575, 0.3362], ["O", 0.3154, 0.8793, 0.3868], ["O", 0.1708, 0.1797, 0.5308], ["O", 0.3107, 0.5833, 0.4273], ["Ta", 0.5184, 0.6906, 0.7586], ["O", 0.7115, 0.1492, 0.5367], ["O", 0.5962, 0.3286, 0.4917], ["O", 0.2789, 0.3622, 0.611], ["Ta", 0.0483, 0.093, 0.4734], ["O", 0.0917, 0.089, 0.7841], ["Ta", 0.3616, 0.8531, 0.5558], ["O", 0.8111, 0.5088, 0.5599], ["O", 0.8911, 0.8151, 0.2911], ["Ta", 0.5059, 0.3312, 0.4266], ["Ta", 0.3752, 0.5722, 0.3603], ["O", 0.5354, 0.8443, 0.2711], ["Ta", 0.6179, 0.0086, 0.8037], ["O", 0.907, 0.9789, 0.4156], ["Ta", 0.7197, 0.0323, 0.2715], ["Ta", 0.6928, 0.8702, 0.4087], ["O", 0.6003, 0.7272, 0.4561], ["Ta", 0.14, 0.3163, 0.5643], ["Ta", 0.4078, 0.8642, 0.3289], ["Ta", 0.6043, 0.4262, 0.558], ["Ta", 0.7247, 0.6349, 0.3127], ["O", 0.4186, 0.7294, 0.5306], ["O", 0.9468, 0.43, 0.7686], ["O", 0.4792, 0.2068, 0.6744], ["Ta", 0.0035, 0.5635, 0.5481], ["O", 0.4506, 0.255, 0.5762], ["Ta", 0.3492, 0.235, 0.6398], ["O", 0.4323, 0.4434, 0.4447], ["O", 0.3467, 0.2104, 0.383], ["Ta", 0.4246, 0.5873, 0.4877], ["O", 0.0152, 0.5389, 0.483], ["O", 0.2192, 0.9593, 0.7273], ["O", 0.1212, 0.4052, 0.2509], ["O", 0.9988, 0.3975, 0.3626], ["O", 0.1211, 0.2345, 0.4282], ["O", 0.7306, 0.4727, 0.719], ["Ta", 0.7664, 0.9589, 0.6697], ["O", 0.9698, 0.171, 0.5991], ["O", 0.5323, 0.5351, 0.5332], ["Ta", 0.7576, 0.3668, 0.7665], ["O", 0.0297, 0.8006, 0.796], ["O", 0.6168, 0.1041, 0.2301], ["O", 0.2333, 0.3927, 0.3439], ["O", 0.5774, 0.8176, 0.814], ["O", 0.1578, 0.7501, 0.5582], ["O", 0.0909, 0.3424, 0.8212], ["O", 0.1132, 0.9526, 0.3603], ["O", 0.9738, 0.2239, 0.5044], ["O", 0.1767, 0.6683, 0.7404], ["O", 0.7836, 0.2777, 0.4334], ["O", 0.5695, 0.2788, 0.3033], ["O", 0.8195, 0.0882, 0.7959], ["O", 0.7248, 0.9199, 0.6], ["Ta", 0.1488, 0.5294, 0.7912], ["O", 0.442, 0.9991, 0.5124], ["O", 0.8488, 0.2297, 0.2934], ["O", 0.0532, 0.4443, 0.5778], ["O", 0.6517, 0.6536, 0.249], ["O", 0.1807, 0.669, 0.8347], ["Ta", 0.8259, 0.0694, 0.5534], ["O", 0.6596, 0.4385, 0.3907], ["Ta", 0.9825, 0.1495, 0.8388], ["O", 0.6485, 0.174, 0.7558], ["O", 0.4251, 0.9117, 0.6186], ["O", 0.8864, 0.1674, 0.8937], ["Ta", 0.0779, 0.9318, 0.8532], ["O", 0.3036, 0.6587, 0.3185], ["O", 0.8849, 0.9156, 0.8432], ["Ta", 0.1332, 0.0749, 0.7181], ["O", 0.1034, 0.1052, 0.8795], ["O", 0.6596, 0.0007, 0.4455], ["Ta", 0.0511, 0.3135, 0.3101], ["O", 0.0359, 0.1332, 0.3126], ["Y", 0.0655, 0.3962, 0.4419], ["O", 0.9533, 0.0391, 0.6937], ["O", 0.776, 0.7669, 0.6711], ["O", 0.3814, 0.1735, 0.2186], ["O", 0.0354, 0.8077, 0.9065], ["O", 0.426, 0.9245, 0.7681], ["Ta", 0.2682, 0.0215, 0.4032], ["O", 0.8724, 0.962, 0.5118], ["Ta", 0.9427, 0.9485, 0.3409], ["O", 0.5183, 0.7918, 0.3724], ["O", 0.2355, 0.453, 0.5109], ["O", 0.7018, 0.3891, 0.8298], ["Ta", 0.2143, 0.8333, 0.7799], ["O", 0.2727, 0.2582, 0.706], ["Ta", 0.6546, 0.5872, 0.6887], ["Ta", 0.4809, 0.1262, 0.2639], ["O", 0.4885, 0.5936, 0.6917], ["O", 0.7692, 0.9738, 0.3379], ["Y", 0.765, 0.3372, 0.3481], ["O", 0.6481, 0.6335, 0.7643], ["H", 0.3795, 0.2552, 0.2064], ["H", 0.5347, 0.7596, 0.2601], ["H", 0.1204, 0.4336, 0.217], ["H", 0.7188, 0.7244, 0.2265], ["H", 0.8147, 0.8529, 0.8198], ["H", 0.0685, 0.7414, 0.9095], ["H", 0.6579, 0.312, 0.8536], ["H", 0.7875, 0.1421, 0.8944]]}, "definitions": "The barrier for holes is the channel's valence edge less the insulator's, and that for electrons is the insulator's conduction edge less the channel's. By our own rule, the glass's valence edge passes over one filled level for every 20 anions, which in oxides usually puts it 0.2 to 0.7 eV under the highest, and with nitrogen can put it further. Its conduction edge passes over up to as many empty levels that are spread over fewer than ten atoms.", "run_times": ["r²SCAN and HSE06 on the channel in our DFT code, 2 runs (3 to 12 atoms): 22 to 28 s each on 16 vCPUs (AMD EPYC, Intel Xeon).", "melt, quench and vibrations of the glass with PET-MAD, 6 runs (102 atoms): 2,096 to 2,597 s each on 4 vCPUs (AMD EPYC).", "r²SCAN relaxation of the glass in our DFT code, 6 runs (102 atoms): 348 to 755 s each on 16 vCPUs (AMD EPYC).", "levels of the glass in our DFT code, once with HSE06 and twice with dielectric-dependent PBE0, 6 runs (102 atoms): 241 to 563 s each on 16 vCPUs (AMD EPYC).", "melt and quench of the film with PET-MAD, 16 runs (121 atoms): 1,140 to 2,093 s each on 4 vCPUs (AMD EPYC, Intel Xeon).", "relaxation of the sheet on the film with PET-MAD and D3, 16 runs (157 atoms): 261 to 845 s each on 4 vCPUs (AMD EPYC, Intel Xeon).", "r²SCAN+rVV10 relaxation of the stack in our DFT code, 16 runs (157 atoms): 61 to 223 s each on 16 vCPUs (AMD EPYC, Intel Xeon)."]}